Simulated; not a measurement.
{"formula": "Rb2Sr2TeO6", "space_group": "C2/m", "property": "relaxed structure and formation energy", "method": {"name": "r²SCAN", "program": "dft", "known_error": "On oxides and halides in our tests, it missed measured formation enthalpies by 0.07 eV per atom and volumes by 1% on average. Its competing phases and elements may have used any of our builds. Put on one zero, their energies agreed within 0.13 meV per atom in nine of ten, but about one magnetic run in fifty ended in another state."}, "notes": ["A learned potential took the relaxation's first steps, and DFT finished it. No distortion of lower symmetry was looked for, except any that an order of spins or orbitals brings, so the crystal may be unstable against one.", "The values with spin–orbit coupling rest on a further run, with no atom moved. All the others leave it out.", "The hull is built from a list of measured and predicted phases of these elements, in the same method. Most of those were relaxed by a learned potential and then loosely by DFT, which in a few left the potential's cell as it was.", "A label such as O1 counts that element's sites, in the structure's order.", "The formation energy is relative to bcc Rb, fcc Sr (ferromagnetic in r²SCAN, unlike the real metal; the moments lower that metal by about 8 meV per Sr atom), trigonal Te and O₂ molecules.", "Our list of phases has no other structure of this formula, so none was compared.", "The gap in r²SCAN is typically 20 to 30% too narrow, by our tests."], "structure": {"cell": {"a": 6.201, "b": 10.369, "c": 6.824, "beta": 106.58}, "sites": [["Rb", "4g", 0, 0.1692, 0], ["Sr", "4h", 0, 0.3373, 0.5], ["Te", "2c", 0, 0, 0.5], ["O", "4i", 0.2041, 0, 0.3275], ["O", "8j", 0.1854, 0.1363, 0.666]], "relaxed_in": "r²SCAN", "before_relaxation": {"source": "a calculated one from the Alexandria database", "space_group": "C2/m", "cell": {"a": 6.258, "b": 10.503, "c": 6.91, "beta": 105.97}, "sites": [["Rb", "4g", 0, 0.1664, 0], ["Sr", "4h", 0, 0.337, 0.5], ["Te", "2c", 0, 0, 0.5], ["O", "4i", 0.2076, 0, 0.3277], ["O", "8j", 0.1842, 0.1367, 0.6654]]}}, "values": {"formation_energy_eV_per_atom": -2.099, "energy_above_hull_meV_per_atom": 43, "cohesive_energy_eV_per_atom": 4.32, "band_gap_eV": 2.93, "gap_is_direct": false, "least_direct_gap_eV": 2.99, "density_g_per_cm3": 4.5, "volume_Å3_per_atom": 19.11, "magnetic_order": "none", "formation_energy_with_spin_orbit_eV_per_atom": -2.093, "band_gap_with_spin_orbit_eV": 2.93, "least_direct_gap_with_spin_orbit_eV": 3.0, "dimensions_of_bonding": 3, "is_polar": false, "nearest_neighbours_Å": {"Te–O": 1.96, "Sr–O": 2.49, "Rb–O": 2.84}, "neighbours": {"Rb": "6 O (2 at 2.84, 2 at 2.85 and 2 at 3.25 Å)", "Sr": "6 O (2 at 2.49, 2 at 2.52 and 2 at 2.53 Å)", "Te": "6 O at 1.96 Å [TeO₆ octahedron]", "O1": "1 Te at 1.96 Å, 2 Sr at 2.52 Å and 2 Rb at 2.84 Å", "O2": "1 Te at 1.96 Å, 2 Sr at 2.49 and 2.53 Å and 2 Rb at 2.85 and 3.25 Å"}, "shortest_distances_of_other_pairs_Å": {"Sr–Sr": 3.37, "Rb–Rb": 3.51, "Rb–Sr": 3.83}, "lowest_mixture_of_other_formulas": [{"formula": "Rb4TeO5", "space_group": "P-1", "share_of_atoms": 0.455, "formation_energy_eV_per_atom": -1.56, "structure_is_by_analogy": true}, {"formula": "Sr3TeO6", "space_group": "P-1", "share_of_atoms": 0.455, "formation_energy_eV_per_atom": -2.558, "structure_is_from": "the Materials Project"}, {"formula": "SrO", "space_group": "Fm-3m", "share_of_atoms": 0.091, "formation_energy_eV_per_atom": -2.976, "structure_is_from": "the Materials Project"}], "energy_above_that_mixture_meV_per_atom": 43}, "notes_on_the_results": {"notes": ["Through its 6 O, Sr shares edges with 3 Sr and 3 Te. Through its 6 O, Te shares edges with 6 Sr. That count leaves out Rb.", "No moments survive from a start with parallel spins.", "The band gap is indirect, from the zone-boundary point k = (0, 1, 0) to Γ. The least direct gap lies at Γ. Here k is in the reciprocal axes of the conventional cell."]}, "run_times": {"relaxation_and_ground_state": ["The learned potential PET-MAD, first guess at the structure, which DFT may not use (11 atoms): 15 s on 4 vCPUs (AMD EPYC).", "r²SCAN single point, 3 runs (11 atoms): from 9 s (30 k-points) to 39 s (180 k-points) on 4 vCPUs (Intel Xeon), summing to 66 s.", "r²SCAN relaxation (11 atoms, 48 k-points, 5 steps): 19 s on 4 vCPUs (Intel Xeon).", "r²SCAN single point with band energies (11 atoms, 48 k-points, bands at 118 k-points): 11 s on 16 vCPUs (Intel Xeon).", "r²SCAN single point with band energies, 2 runs (11 atoms, 48 k-points): 17 s (bands at 20 k-points) and 17 s (bands at 17 k-points) on 4 vCPUs (Intel Xeon).", "r²SCAN+SOC single point with band energies (11 atoms, 30 k-points, bands at 11 k-points): 10 s on 16 vCPUs (Intel Xeon).", "Together these used 15 vCPU-minutes."]}}